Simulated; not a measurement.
{"property": "core-level binding energies and their shifts (XPS)", "surface": "bare Ru(0001)", "species": "SiH3(NEt2) ((diethylamino)silane), after a reaction on the surface. It is split into C4H10NSi (bonded to the surface's Ru) and 3 × H (bonded to the surface's Ru). Within the adsorbate 2 Si–H and 1 C–H bonds opened.", "structure_from": "r²SCAN+rVV10 in our DFT code relaxed it, after a search with a learned potential. That search was for the whole adsorbate and met this product on the way, so other products may lie lower, and the barrier to it wasn't calculated. In that functional it lies at -4.51 eV from the clean slab and the free adsorbate.", "series": ["Core levels of the products of the adsorption of the monoaminosilanes on bare Ru(0001), changing the amino group", "Core levels of the products of the adsorption of SiH3(NEt2) on the close-packed faces of bare metals, changing the metal", "Core levels of the products of the adsorption of SiH3(NEt2) on the metals, nitrides and oxides that meet in selective deposition, changing the surface", "Core levels of the products of the adsorption of SiH3(NEt2) on Ru(0001), changing how the surface is ended"], "slab": "The slab was cut from the bulk crystal, with 4 atomic layers. The lowest 2 are held at the bulk's places. Here its cell has 64 Ru, Si, 13 H, 4 C and N in all, on 1.01 nm², which makes 0.99 of the added species per nm².", "definition": "A binding energy is the energy that takes one electron out of that atom's core shell, with the other electrons relaxed and the nuclei held, as in the main line of an X-ray photoelectron spectrum (XPS). It counts from the Fermi level. For a shift from a gas, the clean face's work function is added. A shift is this line less the other, so that a positive one is a higher binding energy. Its initial-state part is the change in the depth of the shell's Kohn–Sham level without a hole, and its final-state part is the rest, which is negative where the hole is better screened. Satellites, multiplets and vibrations are left out.", "method": "Plane-wave PAW DFT in VASP 6.6.1, in r²SCAN, RPBE and PBEsol, all on that one structure, with a cutoff of 450 eV, real-space projectors, Gaussian smearing of 0.15 eV, a shifted 3×3 mesh, and the Coulomb kernel cut off across the vacuum. The PAW files are Ru, Si_GW, H, C and N_GW. Each energy is the difference of two self-consistent total energies, with and without the hole (ΔSCF). The hole is spherical and has no spin, and the rest of the core is frozen. The runs have no spin. The electron goes to the Fermi level. Our own classical correction, for a charge and its mirror image with the calculated dipole, takes out the repulsion of the hole's periodic images. Charges are Bader's, from critic2, and count the hole's own. They're only a rough guide to a shift, since a hole makes its atom's basin swell, and the border between two atoms of one element moves easily. So a species' gain of Bader electrons overstates what the hole draws from the slab, most of all where its atom is bonded to the surface. A bond here is a distance within about 0.4 Å of the sum of two covalent radii. For H that is 0.3 Å, so a line's fragment may be named without an H that bridges to the surface.", "scale": "The calculation gives only differences, so each functional is made to match one measured line of each element, which no shift depends on: Si 2p3/2 at 107.1 eV in SiH4 gas (our estimate from the 107.3 eV that Ozaki et al., 2016 give for Si 2p, which we take for the doublet's centre); N 1s at 405.52 eV in NH3 gas (as given by Jana and Herbert, 2023); C 1s at 290.84 eV in CH4 gas (as given by Wang and Chong, 2025); Ru 3d5/2 at 280 eV from the Fermi level in ruthenium (as given by the X-Ray Data Booklet).", "known_errors": "Our lab check was on faces of metals, clean and with atoms or small molecules. r²SCAN missed 19 measured shifts of the substrate's own top atoms by 0.07 eV on average, or 20% of their mean size (RPBE by 0.06 eV and PBEsol by 0.06 eV), and by 0.1 at most, and had the right sign in 15 of the 15 of 0.2 eV or more. It missed 34 binding energies by 0.20 eV on average, or 0.05% (RPBE by 0.26 eV and PBEsol by 0.27 eV), and by 0.7 at most. In a change of those from one species or surface to another it missed by 0.29 eV, or 23% of the changes' mean size. That met our own marks. It had no case like this one, with such a species on this sort of substrate, so these values' errors may be larger. On the molecules by which we chose the PAW files, r²SCAN's shifts differed on average from those of all-electron PySCF, whose whole core relaxes, by 0.18 eV for Si (7%; 6 molecules; 0.11 eV in the final-state part alone), 0.04 eV for N (1%; 8 molecules; 0.02 eV in the final-state part alone), 0.05 eV for C (1%; 10 molecules; 0.03 eV in the final-state part alone) and 0.34 eV for Ru (5%; 3 molecules; 0.07 eV in the final-state part alone). In tests on Al, Cu or Ru, a line moved by 0.02 eV on average and 0.07 at most with the holes twice as far apart, at the same coverage (6 holes, in PBEsol); by 0.01 eV on average and 0.02 at most with a finer k-mesh (6 holes, in PBEsol); by 0.04 eV on average and 0.14 at most with a cutoff of 600 eV and exact projectors (6 holes, in r²SCAN). At the top of a tall species the holes' distance moved one by 0.11 eV. No thicker slab of a metal was tested. No shift of a surface species from a free molecule was checked against measurements, and such a one also has the error of the face's vacuum level. The lines are for this coverage, and include the field of the species in the other cells. In three PBEsol tests outside metals, a quarter of the coverage moved a line by 0.14 to 0.37 eV, or 14 to 27% of the species' change to the vacuum level. A line also depends on its structure: bonds 0.02 Å shorter moved one molecule's Hf 4f by 0.22 eV.", "not_calculated": "The lines of 1 further sort of atom in or beside the species.", "substrate": {"about": "Its own lines are of a hole in a supercell of 96 atoms of the bulk crystal, at the slab's calculated lattice. The scales' crystals have lattices of their own, so even a pure metal's line can differ a little from the one that sets its scale.", "binding_energy_eV": {"Ru 3d5/2": {"r²SCAN": 279.99, "RPBE": 280.0, "PBEsol": 279.99}}, "clean_face's_work_function_eV": {"r²SCAN": 5.05, "RPBE": 4.87, "PBEsol": 5.17}, "work_function_with_the_species_in_r²SCAN_eV": 4.03}, "lines": [{"line": "Si 2p3/2", "atom": "Si1", "which_is": "Si in C4H10NSi, bonded to H and N, and to 3 Ru of the surface", "atoms_like_it_with_itself": 1, "bond_lengths_ang": {"H": [1.5], "N": [1.82], "surface Ru": [2.34, 2.34, 2.67]}, "height_over_the_clean_face's_outermost_heavy_atom_ang": 1.9, "binding_energy_eV": {"r²SCAN": 99.3, "RPBE": 99.36, "PBEsol": 99.42}, "shifts": [{"from": "free SiH3(NEt2)'s Si bonded to 3 H and N", "eV": {"r²SCAN": -2.2, "RPBE": -2.26, "PBEsol": -1.92}, "initial-state_part_in_r²SCAN_eV": 1.25, "final-state_part_in_r²SCAN_eV": -3.45}], "in_r²SCAN": {"bader_charge_without_and_with_the_hole_e": [1.77, 0.83], "species'_gain_of_bader_electrons_with_the_hole": 1.52, "correction_for_the_hole's_images_already_included_eV": 0.0}}, {"line": "N 1s", "atom": "N2", "which_is": "N in C4H10NSi, bonded to 2 C and Si, and to Ru of the surface", "atoms_like_it_with_itself": 1, "bond_lengths_ang": {"C": [1.48, 1.49], "Si": [1.82], "surface Ru": [2.22]}, "height_over_the_clean_face's_outermost_heavy_atom_ang": 2.3, "binding_energy_eV": {"r²SCAN": 398.5, "RPBE": 398.56, "PBEsol": 398.7}, "shifts": [{"from": "free SiH3(NEt2)'s N bonded to 2 C and Si", "eV": {"r²SCAN": -0.41, "RPBE": -0.49, "PBEsol": -0.25}, "initial-state_part_in_r²SCAN_eV": 2.37, "final-state_part_in_r²SCAN_eV": -2.78}], "in_r²SCAN": {"bader_charge_without_and_with_the_hole_e": [-1.41, -1.29], "species'_gain_of_bader_electrons_with_the_hole": 0.81, "correction_for_the_hole's_images_already_included_eV": -0.02}}, {"line": "C 1s", "atom": "C3", "which_is": "C in C4H10NSi, bonded to 2 H and C, and to 2 Ru of the surface", "atoms_like_it_with_itself": 1, "bond_lengths_ang": {"H": [1.1, 1.16], "C": [1.52], "surface Ru": [2.16, 2.36]}, "height_over_the_clean_face's_outermost_heavy_atom_ang": 1.9, "binding_energy_eV": {"r²SCAN": 283.98, "RPBE": 284.05, "PBEsol": 284.15}, "shifts": [{"from": "free SiH3(NEt2)'s C bonded to 3 H and C", "eV": {"r²SCAN": -1.46, "RPBE": -1.53, "PBEsol": -1.19}, "initial-state_part_in_r²SCAN_eV": 2.13, "final-state_part_in_r²SCAN_eV": -3.59}], "in_r²SCAN": {"bader_charge_without_and_with_the_hole_e": [-0.28, -1.04], "species'_gain_of_bader_electrons_with_the_hole": 0.78, "correction_for_the_hole's_images_already_included_eV": -0.01}}, {"line": "C 1s", "atom": "C4", "which_is": "C in C4H10NSi, bonded to 2 H, N and C", "atoms_like_it_with_itself": 2, "bond_lengths_ang": {"H": [1.1, 1.1], "N": [1.48], "C": [1.52]}, "height_over_the_clean_face's_outermost_heavy_atom_ang": 2.9, "binding_energy_eV": {"r²SCAN": 285.36, "RPBE": 285.34, "PBEsol": 285.32}, "shifts": [{"from": "free SiH3(NEt2)'s C bonded to 2 H, N and C", "eV": {"r²SCAN": -0.98, "RPBE": -1.11, "PBEsol": -0.93}, "initial-state_part_in_r²SCAN_eV": 1.4, "final-state_part_in_r²SCAN_eV": -2.38}], "in_r²SCAN": {"bader_charge_without_and_with_the_hole_e": [0.31, -0.75], "species'_gain_of_bader_electrons_with_the_hole": 0.63, "range_of_the_like_atoms'_initial-state_shifts_from_this_one_eV": [0.0, 0.12], "correction_for_the_hole's_images_already_included_eV": -0.06}}, {"line": "C 1s", "atom": "C5", "which_is": "C in C4H10NSi, bonded to 3 H and C", "atoms_like_it_with_itself": 1, "bond_lengths_ang": {"H": [1.09, 1.09, 1.09], "C": [1.52]}, "height_over_the_clean_face's_outermost_heavy_atom_ang": 4.4, "doubt": "With a hole in every cell the work function is under 2 eV, so the species probably draws too many electrons. In one such test, putting the holes twice as far apart cut those by 30%, and the line by 0.11 eV. The hole draws much of an electron from the slab, although it lies over 4 Å above the surface. That state may be weak in a spectrum, whose main line would then lie higher.", "binding_energy_eV": {"r²SCAN": 285.07, "RPBE": 285.13, "PBEsol": 285.04}, "shifts": [{"from": "free SiH3(NEt2)'s C bonded to 3 H and C", "eV": {"r²SCAN": -0.37, "RPBE": -0.45, "PBEsol": -0.3}, "initial-state_part_in_r²SCAN_eV": 1.25, "final-state_part_in_r²SCAN_eV": -1.62}], "in_r²SCAN": {"bader_charge_without_and_with_the_hole_e": [0.06, -1.11], "species'_gain_of_bader_electrons_with_the_hole": 0.64, "correction_for_the_hole's_images_already_included_eV": -0.24}}, {"line": "Ru 3d5/2", "atom": "Ru6", "which_is": "surface Ru bonded to 9 Ru, and to N and Si of the species", "atoms_like_it_with_itself": 1, "bond_lengths_ang": {"Ru": "2.60 to 2.75", "species N": [2.22], "species Si": [2.67]}, "height_over_the_clean_face's_outermost_heavy_atom_ang": 0.0, "binding_energy_eV": {"r²SCAN": 279.85, "RPBE": 279.86, "PBEsol": 279.87}, "shifts": [{"from": "the substrate's own line", "eV": {"r²SCAN": -0.15, "RPBE": -0.14, "PBEsol": -0.12}, "initial-state_part_in_r²SCAN_eV": -0.13, "final-state_part_in_r²SCAN_eV": -0.02}], "in_r²SCAN": {"bader_charge_without_and_with_the_hole_e": [0.14, -0.16], "correction_for_the_hole's_images_already_included_eV": 0.0}}, {"line": "Ru 3d5/2", "atom": "Ru7", "which_is": "surface Ru bonded to 2 H and 9 Ru", "atoms_like_it_with_itself": 1, "bond_lengths_ang": {"H": [1.9, 1.92], "Ru": "2.59 to 2.81"}, "height_over_the_clean_face's_outermost_heavy_atom_ang": 0.0, "binding_energy_eV": {"r²SCAN": 279.71, "RPBE": 279.72, "PBEsol": 279.72}, "shifts": [{"from": "the substrate's own line", "eV": {"r²SCAN": -0.28, "RPBE": -0.28, "PBEsol": -0.28}, "initial-state_part_in_r²SCAN_eV": -0.22, "final-state_part_in_r²SCAN_eV": -0.06}], "in_r²SCAN": {"bader_charge_without_and_with_the_hole_e": [0.08, -0.21], "correction_for_the_hole's_images_already_included_eV": 0.0}}, {"line": "Ru 3d5/2", "atom": "Ru8", "which_is": "surface Ru bonded to H and 9 Ru, and to C of the species", "atoms_like_it_with_itself": 2, "bond_lengths_ang": {"H": [1.88], "Ru": "2.61 to 2.81", "species C": [2.16]}, "height_over_the_clean_face's_outermost_heavy_atom_ang": 0.1, "binding_energy_eV": {"r²SCAN": 279.8, "RPBE": 279.82, "PBEsol": 279.82}, "shifts": [{"from": "the substrate's own line", "eV": {"r²SCAN": -0.19, "RPBE": -0.18, "PBEsol": -0.17}, "initial-state_part_in_r²SCAN_eV": -0.16, "final-state_part_in_r²SCAN_eV": -0.03}], "in_r²SCAN": {"bader_charge_without_and_with_the_hole_e": [0.18, -0.14], "correction_for_the_hole's_images_already_included_eV": 0.0}}, {"line": "Ru 3d5/2", "atom": "Ru9", "which_is": "surface Ru bonded to H and 9 Ru, and to Si of the species", "atoms_like_it_with_itself": 2, "bond_lengths_ang": {"H": [1.81], "Ru": "2.63 to 2.77", "species Si": [2.34]}, "height_over_the_clean_face's_outermost_heavy_atom_ang": 0.1, "binding_energy_eV": {"r²SCAN": 279.63, "RPBE": 279.64, "PBEsol": 279.63}, "shifts": [{"from": "the substrate's own line", "eV": {"r²SCAN": -0.37, "RPBE": -0.35, "PBEsol": -0.37}, "initial-state_part_in_r²SCAN_eV": -0.39, "final-state_part_in_r²SCAN_eV": 0.02}], "in_r²SCAN": {"bader_charge_without_and_with_the_hole_e": [-0.24, -0.52], "correction_for_the_hole's_images_already_included_eV": 0.0}}], "agreement_of_the_functionals": {"shifts_whose_sign_they_agree_on": 9, "shifts_whose_sign_they_disagree_on": 0, "their_mean_span": "0.15 eV, or 21% of the shifts' mean size"}, "clean_face's_top_atoms'_binding_energies_in_r²SCAN_eV": ["Ru bonded to 9 Ru, 0.0 Å deep: 279.65", "Ru bonded to 12 Ru, 2.0 Å deep: 280.16"], "structure": {"about": "In Å, with z along the outward normal. The atoms with lines are numbered, and the rest of the species and the slab's nearest atoms follow.", "cell_ang": [[10.788, 0.0, 0.0], [-5.394, 9.343, 0.0], [0.0, 0.0, 22.0]], "atoms": ["Si1 0.00 0.00 0.00", "N2 -1.58 -0.84 0.36", "C3 -3.76 0.35 -0.01", "C4 -1.54 -2.16 1.04", "C5 -1.01 -2.12 2.47", "Ru6 -1.67 -0.97 -1.85", "Ru7 -1.66 3.75 -1.87", "Ru8 -3.07 1.33 -1.81", "Ru9 -0.30 1.42 -1.84", "H 0.54 0.39 1.34", "C -2.60 0.07 0.94", "H -4.48 1.01 0.49", "H -4.36 -0.64 -0.02", "H -2.13 1.02 1.21", "H -2.97 -0.38 1.87", "H -0.89 -2.82 0.44", "H -2.55 -2.59 1.00", "H -1.59 -1.46 3.11", "H -1.06 -3.13 2.89", "H 0.03 -1.79 2.49", "H -0.31 2.90 -0.80", "H -3.04 2.95 -0.84", "Ru -4.35 -0.94 -1.89", "Ru 1.08 -0.98 -1.83", "Ru -0.30 -3.32 -1.91", "Ru -3.00 4.49 -3.95", "Ru -0.30 4.50 -3.95", "Ru -1.65 -2.51 -3.95", "Ru -2.99 -0.16 -3.95", "Ru -4.34 2.16 -3.94", "Ru -0.30 -0.17 -3.96", "Ru -1.66 2.17 -3.97", "Ru 1.05 2.16 -3.97", "Ru -2.99 6.04 -1.89", "Ru -0.32 6.04 -1.91", "Ru 1.06 3.74 -1.89", "Ru -5.75 1.40 -1.92", "Ru 2.41 1.40 -1.91", "Ru -3.02 -3.31 -1.91", "Ru -4.37 3.75 -1.89", "H 2.34 -1.72 -0.78", "Ru 3.74 -0.95 -1.90"]}, "run_times": ["the ground state of a slab in VASP, in PBEsol and then RPBE and then r²SCAN (83 atoms): 1,140 s on 16 vCPUs (AMD EPYC).", "a core hole of a slab in VASP, in PBEsol and then RPBE and then r²SCAN, 9 runs (83 atoms): 1,187 to 2,500 s each on 16 vCPUs (AMD EPYC, Intel Xeon)."]}